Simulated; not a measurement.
{"material": "amorphous Ti₀.₉Al₀.₁O₁.₁₉N₀.₅₁ on GaN", "family": "amorphous insulators on GaN and silicon carbide", "design": {"channel": "GaN", "host": "Ti", "guest": "Al", "share": 0.1, "nitrogen": 0.3}, "what": "one cell of amorphous Ti₀.₉Al₀.₁O₁.₁₉N₀.₅₁", "formula": "Al4Ti36N20O48", "method": "Quenched from the melt with the learned potential PET-MAD, which also gave the vibrations, and relaxed with its cell in r²SCAN (our DFT code). The gap with vibrations is from one snapshot, so its difference from the gap at rest is noisy. A gap is at Γ. It passes over one filled level for every 20 anions, and up to as many empty ones that are spread over fewer than ten atoms. The optical permittivity is from r²SCAN in VASP.", "check_against_measurements": {"summary": "Barriers for holes were compared with 18 photoemission values from three groups, mostly of simple oxides on GaN. A change of insulator within one group's values was 0.63 eV off, against 1.03 eV for predicting no change, but among the metal oxides alone it was hardly better than predicting no change. Barriers for electrons failed the same check (1.6 eV off, no better than no change), and oxynitrides, the interface's own dipole and the other properties are unchecked.", "properties": {"barrier for holes": {"bar": "missed, with an error in a change of 0.63 eV, where 0.5 was allowed and predicting no change gives 1.03", "least_change_taken_as_resolved": "0.65 eV"}}, "failed": {"barrier for electrons": "an error in a change of 1.63 eV, against a bar of 0.50 and 1.60 for predicting no change"}}, "known_limit": "Against 12 measured cases on GaN and SiC, ten of this method's conduction edges were within about 0.8 eV, as often high as low. MgO's was about 3 eV too low, and that of an oxide of Al and Ti 1.5 eV too high. So a change in the barrier for electrons between insulators was no better than predicting none.", "caveats": ["By our own rule, a cell is partly crystallised if its cations' strongest Bragg peak is over half a perfect crystal's. Glassy ones have 0.15 to 0.4 of it, and some lie between.", "The hybrid's gaps of these glasses can miss those of real films by about 2 eV either way. Silica's is 9.9 eV against a measured 8.9 (Afanas'ev and Stesmans, 2000), and MgO's barriers on GaN are 2.3 eV for holes and 0.1 for electrons, against a measured 1.2 and 2.8 (Supardan and colleagues, 2019)."], "quench_ps": 13.8, "partly_crystallised": false, "gap_ev": {"r2scan": 2.18, "hse06": 3.069, "dielectric_dependent_pbe0": 3.193, "dielectric_dependent_pbe0_with_vibrations": 3.085}, "cations": {"Al": {"anions_around": 4.75, "median_bond_angstrom": 1.893}, "Ti": {"anions_around": 5.444, "median_bond_angstrom": 1.961}}, "largest_force_left_ev_angstrom": 0.029, "structure_from_learned_potential": {"lattice_angstrom": [[10.92, 0.0, 0.0], [0.0, 10.92, 0.0], [0.0, 0.0, 10.92]], "sites_fractional": [["N", 0.0776, 0.0695, 0.0598], ["O", 0.2737, 0.762, 0.7909], ["O", 0.7656, 0.1434, 0.1573], ["O", 0.9404, 0.6164, 0.6294], ["N", 0.8422, 0.2451, 0.3715], ["O", 0.3273, 0.5777, 0.1972], ["Ti", 0.0593, 0.8166, 0.4008], ["Ti", 0.5974, 0.8614, 0.0337], ["Ti", 0.0965, 0.549, 0.5873], ["O", 0.7104, 0.6541, 0.7224], ["Ti", 0.9466, 0.3355, 0.2628], ["O", 0.3495, 0.386, 0.347], ["N", 0.9329, 0.0074, 0.8848], ["Ti", 0.9493, 0.9566, 0.6732], ["Ti", 0.1144, 0.037, 0.8754], ["O", 0.5104, 0.6328, 0.3568], ["Ti", 0.3947, 0.5687, 0.6973], ["Ti", 0.253, 0.2568, 0.3745], ["N", 0.8699, 0.7324, 0.3509], ["O", 0.6197, 0.1132, 0.4821], ["Ti", 0.579, 0.413, 0.979], ["Ti", 0.4762, 0.4905, 0.2839], ["Ti", 0.394, 0.0209, 0.2474], ["O", 0.5349, 0.5249, 0.1185], ["N", 0.2669, 0.9347, 0.1759], ["N", 0.3411, 0.9891, 0.6487], ["Ti", 0.3023, 0.2629, 0.6947], ["O", 0.4361, 0.2529, 0.6083], ["O", 0.3841, 0.1979, 0.8341], ["N", 0.8142, 0.9987, 0.3561], ["Al", 0.0864, 0.9029, 0.1502], ["N", 0.6993, 0.3311, 0.5871], ["O", 0.8723, 0.1321, 0.6864], ["O", 0.9389, 0.8381, 0.5532], ["Ti", 0.6198, 0.117, 0.0877], ["N", 0.9034, 0.9009, 0.102], ["Ti", 0.4321, 0.0278, 0.7862], ["N", 0.2094, 0.6101, 0.9897], ["O", 0.5984, 0.1073, 0.7422], ["Al", 0.97, 0.602, 0.3067], ["N", 0.0538, 0.9628, 0.3134], ["O", 0.7856, 0.9123, 0.7462], ["O", 0.8085, 0.2046, 0.9185], ["Ti", 0.5845, 0.7347, 0.7881], ["Ti", 0.129, 0.7343, 0.8746], ["Ti", 0.0307, 0.2189, 0.6381], ["Al", 0.8239, 0.8656, 0.2504], ["N", 0.1834, 0.3019, 0.981], ["O", 0.3083, 0.0932, 0.3835], ["O", 0.0464, 0.3914, 0.6003], ["Ti", 0.3112, 0.8062, 0.6349], ["N", 0.0398, 0.0648, 0.5455], ["Ti", 0.1869, 0.4558, 0.8994], ["Ti", 0.7592, 0.0726, 0.804], ["O", 0.5126, 0.8914, 0.8482], ["O", 0.2858, 0.425, 0.7473], ["O", 0.0743, 0.6095, 0.4348], ["O", 0.458, 0.8969, 0.3429], ["O", 0.1098, 0.5806, 0.7711], ["O", 0.4741, 0.9952, 0.0743], ["O", 0.9529, 0.2776, 0.098], ["O", 0.2926, 0.0089, 0.9016], ["Ti", 0.3534, 0.2646, 0.9957], ["Ti", 0.9327, 0.5769, 0.7944], ["O", 0.6695, 0.799, 0.4867], ["O", 0.6631, 0.8304, 0.2025], ["O", 0.2087, 0.2342, 0.542], ["O", 0.8688, 0.4753, 0.3297], ["O", 0.5414, 0.2544, 0.0271], ["Ti", 0.1643, 0.6051, 0.163], ["O", 0.8228, 0.4422, 0.7929], ["Ti", 0.7058, 0.126, 0.3455], ["Ti", 0.962, 0.0874, 0.3851], ["N", 0.2036, 0.8518, 0.5007], ["O", 0.4817, 0.6168, 0.8554], ["Ti", 0.742, 0.3986, 0.4309], ["O", 0.0931, 0.9083, 0.752], ["O", 0.1469, 0.8529, 0.9945], ["O", 0.7437, 0.431, 0.0316], ["O", 0.688, 0.7546, 0.943], ["Ti", 0.1323, 0.2159, 0.1208], ["O", 0.6054, 0.3943, 0.3347], ["N", 0.126, 0.1767, 0.767], ["Ti", 0.2185, 0.019, 0.5187], ["N", 0.9487, 0.7218, 0.8836], ["Ti", 0.6785, 0.4689, 0.6789], ["O", 0.5975, 0.4002, 0.8212], ["O", 0.4683, 0.7369, 0.6514], ["O", 0.5557, 0.1122, 0.2457], ["O", 0.4405, 0.7639, 0.0497], ["O", 0.2671, 0.619, 0.5941], ["Ti", 0.5754, 0.7855, 0.3518], ["Ti", 0.8486, 0.8538, 0.938], ["Ti", 0.3257, 0.8945, 0.0282], ["Ti", 0.8114, 0.7127, 0.5133], ["O", 0.0062, 0.457, 0.9223], ["Al", 0.5899, 0.2044, 0.6066], ["N", 0.0876, 0.737, 0.2302], ["O", 0.053, 0.4898, 0.2073], ["O", 0.3069, 0.1972, 0.1585], ["N", 0.7008, 0.9935, 0.9813], ["O", 0.7423, 0.5495, 0.5157], ["Ti", 0.3933, 0.5934, 0.0353], ["Ti", 0.8975, 0.0849, 0.042], ["O", 0.5104, 0.4989, 0.6202], ["Ti", 0.8633, 0.3628, 0.9472], ["N", 0.0911, 0.2453, 0.3037], ["N", 0.3813, 0.4284, 0.9727]]}, "structure_after_r2scan": {"lattice_angstrom": [[10.716, -0.051, -0.193], [-0.051, 11.003, 0.502], [-0.193, 0.502, 11.035]], "sites_fractional": [["N", 0.064, 0.0736, 0.054], ["O", 0.2845, 0.7734, 0.8075], ["O", 0.7666, 0.1465, 0.1474], ["O", 0.9543, 0.6137, 0.6237], ["N", 0.8453, 0.2417, 0.3703], ["O", 0.3314, 0.5706, 0.1906], ["Ti", 0.086, 0.8033, 0.3903], ["Ti", 0.593, 0.8667, 0.0339], ["Ti", 0.1176, 0.5416, 0.6072], ["O", 0.7369, 0.6542, 0.7326], ["Ti", 0.9525, 0.3387, 0.259], ["O", 0.3543, 0.3733, 0.3372], ["N", 0.9222, 0.9962, 0.8803], ["Ti", 0.9407, 0.9555, 0.6809], ["Ti", 0.1066, 0.0345, 0.8799], ["O", 0.5141, 0.6203, 0.3423], ["Ti", 0.4317, 0.5571, 0.7119], ["Ti", 0.2515, 0.2506, 0.3795], ["N", 0.8993, 0.7341, 0.3676], ["O", 0.6163, 0.1152, 0.4795], ["Ti", 0.569, 0.4347, 0.9562], ["Ti", 0.4791, 0.4821, 0.2744], ["Ti", 0.3885, 0.0253, 0.2511], ["O", 0.5291, 0.51, 0.1103], ["N", 0.2622, 0.9405, 0.1769], ["N", 0.343, 0.9903, 0.6553], ["Ti", 0.2917, 0.2707, 0.6842], ["O", 0.4246, 0.2599, 0.5949], ["O", 0.3767, 0.2055, 0.826], ["N", 0.8107, 0.9972, 0.3542], ["Al", 0.0833, 0.9026, 0.1499], ["N", 0.6952, 0.3245, 0.5862], ["O", 0.8606, 0.123, 0.6794], ["O", 0.8985, 0.8386, 0.5901], ["Ti", 0.611, 0.124, 0.0834], ["N", 0.9012, 0.8926, 0.1101], ["Ti", 0.4277, 0.032, 0.7924], ["N", 0.2057, 0.6135, 0.9896], ["O", 0.5899, 0.1108, 0.7395], ["Al", 0.9887, 0.5953, 0.3249], ["N", 0.0539, 0.956, 0.314], ["O", 0.7456, 0.8994, 0.7715], ["O", 0.8168, 0.2027, 0.9071], ["Ti", 0.6279, 0.7581, 0.791], ["Ti", 0.1263, 0.7472, 0.8712], ["Ti", 0.0194, 0.2154, 0.6292], ["Al", 0.8263, 0.8635, 0.2627], ["N", 0.1716, 0.304, 0.967], ["O", 0.305, 0.0889, 0.3871], ["O", 0.0458, 0.3887, 0.6122], ["Ti", 0.3293, 0.7997, 0.6525], ["N", 0.0314, 0.0568, 0.546], ["Ti", 0.1877, 0.4679, 0.8959], ["Ti", 0.7531, 0.0734, 0.8076], ["O", 0.5089, 0.8955, 0.8647], ["O", 0.2724, 0.429, 0.7261], ["O", 0.1031, 0.5986, 0.4484], ["O", 0.454, 0.8948, 0.3458], ["O", 0.1117, 0.5968, 0.7756], ["O", 0.4744, 0.9954, 0.081], ["O", 0.9529, 0.2952, 0.0985], ["O", 0.2878, 0.016, 0.9072], ["Ti", 0.3454, 0.2674, 0.9821], ["Ti", 0.9211, 0.5863, 0.7895], ["O", 0.67, 0.7802, 0.4742], ["O", 0.6645, 0.8271, 0.2095], ["O", 0.1924, 0.2343, 0.5354], ["O", 0.879, 0.4738, 0.3353], ["O", 0.5371, 0.2652, 0.0112], ["Ti", 0.1703, 0.6068, 0.1593], ["O", 0.8216, 0.4371, 0.7801], ["Ti", 0.7025, 0.1272, 0.3447], ["Ti", 0.9649, 0.0795, 0.3803], ["N", 0.2079, 0.8474, 0.5163], ["O", 0.508, 0.6162, 0.8794], ["Ti", 0.7506, 0.3905, 0.4293], ["O", 0.093, 0.9095, 0.7604], ["O", 0.1413, 0.8533, 0.9995], ["O", 0.7352, 0.4325, 0.0057], ["O", 0.691, 0.7543, 0.9635], ["Ti", 0.1263, 0.2154, 0.1123], ["O", 0.6148, 0.3851, 0.331], ["N", 0.1163, 0.1691, 0.7603], ["Ti", 0.2145, 0.0104, 0.5286], ["N", 0.9454, 0.7242, 0.8827], ["Ti", 0.6825, 0.4633, 0.6594], ["O", 0.565, 0.4224, 0.7943], ["O", 0.4946, 0.7422, 0.6765], ["O", 0.552, 0.1202, 0.2404], ["O", 0.4343, 0.7644, 0.0613], ["O", 0.2907, 0.6319, 0.6227], ["Ti", 0.5675, 0.7765, 0.3454], ["Ti", 0.8501, 0.8424, 0.9482], ["Ti", 0.3215, 0.8978, 0.0368], ["Ti", 0.8206, 0.7063, 0.5192], ["O", 0.9962, 0.4704, 0.9202], ["Al", 0.5775, 0.2021, 0.5947], ["N", 0.1062, 0.7351, 0.2357], ["O", 0.0629, 0.4915, 0.2222], ["O", 0.3055, 0.1936, 0.1422], ["N", 0.6962, 0.003, 0.9854], ["O", 0.7531, 0.5406, 0.5142], ["Ti", 0.3948, 0.601, 0.0221], ["Ti", 0.8814, 0.0713, 0.0414], ["O", 0.5197, 0.5262, 0.5936], ["Ti", 0.8626, 0.3619, 0.9409], ["N", 0.0918, 0.2352, 0.2953], ["N", 0.3652, 0.4384, 0.9527]]}, "run_times": ["r²SCAN and HSE06 on the channel's crystal in our DFT code (4 atoms): 11 s on 16 vCPUs (Intel Xeon).", "melt, quench and vibrations of the glass with PET-MAD, 6 runs (108 atoms): 963 to 1,600 s each on 4 vCPUs (AMD EPYC, Intel Xeon).", "r²SCAN relaxation of the glass in our DFT code, 6 runs (108 atoms): 218 to 569 s each on 16 vCPUs (Intel Xeon).", "levels of the glass in our DFT code, once with HSE06 and twice with dielectric-dependent PBE0, 6 runs (108 atoms): 482 to 728 s each on 16 vCPUs (Intel Xeon).", "melt and quench of the insulator on the channel with PET-MAD, 10 runs (292 atoms): 790 to 1,456 s each on 16 vCPUs (AMD EPYC, Intel Xeon).", "r²SCAN relaxation of the stack in our DFT code, 10 runs (382 atoms): 451 to 1,203 s each on 16 vCPUs (Intel Xeon)."]}